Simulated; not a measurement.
{"formula": "SbPO4", "space_group": "P2_1/m", "property": "electronic permittivity and Born charges", "method": {"name": "HSE06 perturbation theory, with the ions held, on the structure from r²SCAN+rVV10", "program": "dft", "known_error": "In our tests of HSE06 on 19 crystals without moments, the electronic permittivity was typically 2% from the measured one, and at worst 35% too low."}, "notes": ["The indices and the reflectance, at normal incidence, hold well below the gap and above the vibrations, and the polarisability is by Clausius and Mossotti's relation. A single permittivity is a mean over directions, and the single index and the reflectance follow from the mean electronic permittivity. The principal indices are listed lowest first, and the birefringence is their spread.", "Tensors have x along a and y in the plane of a and b, and a Born tensor is that of the atom at its site's listed position, with a row for each direction of the field. An element's sites are numbered in the structure's order.", "The structure's stability wasn't tested in HSE06.", "The values leave out spin–orbit coupling.", "The remaining notes are on the crystal's structure and ground state.", "The gap in r²SCAN+rVV10 is typically 20 to 30% too narrow, by our tests."], "structure": {"cell": {"a": 4.728, "b": 6.761, "c": 5.069, "beta": 94.91}, "sites": [["Sb", "2e", 0.2044, 0.25, 0.1733], ["P", "2e", 0.7227, 0.25, 0.6083], ["O", "2e", 0.3948, 0.25, 0.5523], ["O", "2e", 0.8277, 0.25, 0.3251], ["O", "4f", 0.1758, 0.5698, 0.2301]], "relaxed_in": "r²SCAN+rVV10", "starting_structure": "a calculated one from the Materials Project"}, "values": {"electronic_permittivity": 3.4, "refractive_index": 1.84, "principal_refractive_indices": [1.746, 1.88, 1.902], "birefringence": 0.156, "reflectance_below_the_gap": 0.088, "electronic_polarisability_Å3_per_formula_unit": 8.56, "electronic_permittivity_tensor": [[3.34, 0, 0.24], [0, 3.62, 0], [0.24, 0, 3.24]], "born_charges_e": [{"site": "Sb", "mean": 4.33, "tensor": [[3.71, 0, 0.65], [0, 5.44, 0], [0.21, 0, 3.84]]}, {"site": "P", "mean": 3.98, "tensor": [[4.06, 0, -0.32], [0, 3.98, 0], [0.91, 0, 3.91]]}, {"site": "O1", "mean": -2.01, "tensor": [[-2.68, 0, -0.96], [0, -1.04, 0], [-0.96, 0, -2.3]]}, {"site": "O2", "mean": -1.94, "tensor": [[-2.62, 0, 1.25], [0, -1.05, 0], [0.77, 0, -2.13]]}, {"site": "O3", "mean": -2.19, "tensor": [[-1.24, -0.11, -0.31], [-0.05, -3.66, -0.87], [-0.46, -0.49, -1.66]]}]}, "ground_state": {"method": "r²SCAN+rVV10", "program": "dft", "energy_above_hull_meV_per_atom": 0, "magnetic_order": "none"}, "notes_on_the_results": {"notes": ["Light that passes straight through the layers has indices of 1.823 and 1.902, which differ by 0.079."]}, "run_times": {"this_property": ["HSE06 single point (12 atoms, 16 k-points): 8 s on 16 vCPUs (AMD EPYC).", "HSE06 DFPT permittivity and Born charges with their ground state, 2 runs (12 atoms): 2.1 min (16 k-points) and 5.2 min (60 k-points) on 16 vCPUs (AMD EPYC).", "Together these used 2.0 vCPU-hours."]}}